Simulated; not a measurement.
{"formula": "CdSnP2", "space_group": "I-42d", "property": "an insulator's quasiparticle gap, as photoemission measures it", "method": {"name": "a repeat of G₀W₀, starting from the crystal as relaxed in r²SCAN+rVV10", "program": "VASP 6.6.1", "settings": {"start": "r²SCAN"}, "as_run": ["G₀W₀ was repeated only on a coarser k-mesh and with the smaller bases, with no estimate of the repeat's own error. The corrections for finer meshes and for the largest basis are our DFT code's in both results, and are unchecked."], "by_quantity": ["band gap, least direct gap: G₀W₀ from r²SCAN"], "the_first_calculation_in_general": "One step of many-body perturbation theory corrects a starting functional's band edges for screened exchange and correlation. Excitons, phonons and spin–orbit coupling, which usually lower absorption edges, are left out. Started from r²SCAN it averaged 0.1 eV above 24 simple solids' measured gaps, and started from HSE06 0.3, scattering by 0.2. From r²SCAN, shallow filled d levels left gaps too narrow, by 1.4 eV in CuCl and 0.5 in ZnO, probably partly because our basis is incomplete. Our DFT code calculates the quasiparticle levels. Our own scripts extrapolate them in plane waves and k-points, interpolate the corrections onto the crystal's denser bands, and for heavy atoms may estimate spin–orbit coupling from its effect in r²SCAN."}, "notes": ["VASP repeated G₀W₀ from r²SCAN on the ground state's structure, with its own PAW files, on 4 k-points. VASP also repeated the runs that extrapolate the basis, up to a cutoff of 165 eV in the screening, on a coarse mesh. The corrections for finer meshes and higher cutoffs are our DFT code's."], "caution": "Some of these results are doubtful; see the notes after them.", "structure": {"cell": {"a": 5.911, "c": 11.551}, "sites": [["Cd", "4a", 0, 0, 0], ["Sn", "4b", 0, 0, 0.5], ["P", "8d", 0.2571, 0.25, 0.125]], "relaxed_in": "r²SCAN+rVV10", "starting_structure": "a calculated one from the Materials Project"}, "values": {"band_gap_by_G₀W₀_from_r²SCAN_in_eV": 1.22, "least_direct_gap_by_G₀W₀_from_r²SCAN_in_eV": 1.22, "excess_of_the_least_direct_gap_over_the_band_gap_by_G₀W₀_from_r²SCAN_in_eV": 0}, "notes_on_the_results": {"notes": ["Band gap by G₀W₀: 1.22 eV with VASP's runs in place of those of our DFT code, against 1.17 from our DFT code alone.", "G₀W₀ was repeated only on a coarser k-mesh and with the smaller bases, with no estimate of the repeat's own error. The corrections for finer meshes and for the largest basis are our DFT code's in both results, and are unchecked."]}, "run_times": {"this_calculation": ["VASP, G₀W₀@r²SCAN quasiparticle energies with their ground state, 3 runs (8 atoms, 4 k-points): from 4.4 min (544 bands, 105 eV screening cutoff) to 7.8 min (1,024 bands, 165 eV screening cutoff) on 16 vCPUs, summing to 17 min."]}}